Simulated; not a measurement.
{"formula": "Ba2AgAl", "space_group": "R3m", "property": "magnetic ground state among collinear orders", "method": {"name": "r²SCAN+rVV10", "program": "dft", "known_error": "On metals with no moment on V to Ni or in an f shell in our tests, it told rightly whether a magnet has a net moment or is an antiferromagnet in 4 of 7, gave moments to 7 of 18 that have no magnetic order, and made weak magnets' moments several times too large. Its competing phases and elements may have used any of our builds. Put on one zero, their energies agreed within 0.13 meV per atom in nine of ten, but about one magnetic run in fifty ended in another state."}, "notes": ["The moments are spins alone, and a site's is that within a sphere whose radius is about 0.4 of its atom's shortest bond.", "The polarisation is averaged over about 0.1 eV.", "r²SCAN+rVV10 can give a metal moments that are too large, or that the real one lacks, and can choose the wrong order."], "caution": "Some of these results are doubtful; see the notes after them.", "structure": {"cell": {"a": 4.755, "c": 24.969}, "sites": [["Ba", "3a", 0, 0, 0], ["Ba", "3a", 0, 0, 0.1714], ["Ag", "3a", 0, 0, 0.4188], ["Al", "3a", 0, 0, 0.7524]], "relaxed_in": "r²SCAN+rVV10", "starting_structure": "a calculated one from the Alexandria database"}, "values": {"magnetic_order": "ferromagnetic", "kind_of_order_is_decided_in_this_method": false, "net_moment_μB_per_formula_unit": 0.2, "magnetisation_T": 0.014, "site_moments_μB": {"Al": -0.06}, "spin_polarisation_at_fermi_level_percent": 56, "list_of_orders": [{"order": "parallel spins", "energy_meV_per_magnetic_atom": 0}, {"order": "no moments", "energy_meV_per_magnetic_atom": 25}]}, "ground_state": {"method": "r²SCAN+rVV10", "program": "dft", "energy_above_hull_meV_per_atom": 66}, "notes_on_the_results": {"notes": ["By their coarse meshes of k-points, the list's energies can be several meV off.", "The magnetic order is undecided, since no order with opposed spins was tried. The values are for parallel spins.", "This is the lowest state found from two collinear starts. The list's distances and energies, per Al, are from rougher runs with fewer k-points, on the structure relaxed from parallel spins. With the two compared states relaxed and with the full k-points, the best other state lies 14.4 meV per Al higher."]}}